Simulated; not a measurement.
{"formula": "VIr2Al8", "space_group": "Immm", "property": "surface energy and work function", "of": {"face": "(1 2 3)", "termination": "VIr2Al8, with VIr2Al8 at 2.19 Å beneath it as cut"}, "method": {"name": "r²SCAN on a slab", "program": "dft", "known_error": "In our r²SCAN tests, work functions were 0.2 eV too low on average and up to 0.7 (37 faces of 16 crystals), and five elements' mean surface energies within 21% of measurement; compounds' are untested."}, "notes": ["The surface stress is rough: in our test on one face of a metal, it went from 0.8 to 1.9 N/m with the mesh and the thickness.", "The slab is bare and stoichiometric. A learned potential (PET-OMat) chose its cut and starting positions, from which r²SCAN relaxed it. A reconstruction may have been missed, and no other thickness was tried.", "The values leave out spin–orbit coupling."], "values": {"surface_energy_J_per_m2": 1.66, "work_function_eV": 4.57, "tensile_surface_stress_averaged_over_directions_N_per_m": 2.6, "outer_atoms_move_out_from_slab_middle_A": {"Al": {"least": -0.04, "greatest": 0.25}, "Ir": {"least": -0.19, "greatest": -0.08}, "V": -0.17}}, "structure": {"cell": {"a": 3.962, "b": 7.46, "c": 11.116}, "sites": [["V", "2a", 0, 0, 0], ["Ir", "4i", 0, 0, 0.3001], ["Al", "4h", 0, 0.1901, 0.5], ["Al", "4j", 0.5, 0, 0.1522], ["Al", "8l", 0, 0.2762, 0.1585]], "relaxed_in": "r²SCAN", "starting_structure": "a calculated one from the Alexandria database", "slab": {"atoms": 55, "thickness_A": 11.0, "surface_cell": {"a": 6.98, "b": 10.88, "gamma": 99.2}}}, "ground_state": {"method": "r²SCAN", "program": "dft", "energy_above_hull_meV_per_atom": 10, "magnetic_order": "none"}, "notes_on_the_results": {"notes": ["The cut breaks 20.0 Al–Al (2.66 to 2.87 Å), 13.3 Ir–Al (2.57 to 2.64 Å) and 8.0 V–Al (2.61 to 3.04 Å) bonds per nm², for the two new faces together."]}, "run_times": {"this_property": ["The learned potential PET-OMat, first guess at the structure, which DFT may not use (11 atoms): 10 s on 4 vCPUs (Intel Xeon).", "The learned potential PET-OMat, screening and relaxations of candidate slabs, 3 runs (at most 112 atoms): from 26 s (1 face) to 4.3 min (13 faces) on 16 vCPUs (AMD EPYC), summing to 5.9 min.", "r²SCAN relaxation in a fixed cell, 4 runs (cell with vacuum): from 28 s (22 atoms, 60 k-points, 5 steps) to 72 s (44 atoms, 30 k-points, 6 steps) on 16 vCPUs, summing to 3.5 min.", "r²SCAN single point, 8 runs: from 14 s (11 atoms, 1,200 k-points) to 96 s (55 atoms, 40 k-points, cell with vacuum) on 16 vCPUs, summing to 6.4 min.", "Together these used 4.2 vCPU-hours.", "These runs were for 4 cuts of its faces together."]}}